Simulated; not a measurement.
{"formula": "Ca2Ag3Ga4Al", "space_group": "P-4m2", "property": "optical response and colour of a metal", "method": {"name": "r²SCAN", "program": "dft", "known_error": "In our tests on 21 metals, its reflectance near 633 nm missed the measured one by 4 percentage points in the median, but by 19 to 28 in copper, TiN and AuAl₂, and in an earlier test by 38 in VN."}, "notes": ["The spectrum is that of independent particles, without local fields or spin–orbit coupling. The free electrons' damping isn't calculated, but taken as 0.1 eV. The transitions between bands are smeared by 0.1 eV, and their lifetimes, which would smooth peaks and dips, are left out.", "A reflectance is a flat surface's at normal incidence, and the colour is that of its mirror reflection in daylight. They and ε are means over polarisations. The film is free-standing and has that mean ε, and the sunlight is AM1.5G. The sphere is far smaller than the wavelength, and a value for a range is a mean over photon energy. The dip is the lowest clear local minimum from 390 to 750 nm, and its place is only rough.", "r²SCAN puts the filled d bands of Ag too high, so any transitions from them begin too low, in a true metal by some tenths of an eV.", "The lowest plasmon is taken as the first energy at which ε₁ rises through zero with an ε₂ under 2, or under 5 if that zero is sharp. The strongest peak of energy loss can lie far higher. Over 8 eV ε₁ often grazes zero, so the plasmon can be many eV wide, and another zero could have counted. Its energy hasn't been tested against measurement."], "values": {"unscreened_plasma_energy_of_free_electrons_eV": 5.95, "least_unscreened_plasma_energy_over_polarisations_eV": 5.08, "polarisation_of_plasmon_and_onset": "across c", "lowest_plasmon_eV": 12.43, "interband_onset_eV": null, "reflectance_percent": {"450 nm": 47, "550 nm": 51, "633 nm": 62, "650 nm": 65}, "permittivity_at_633_nm": {"ε1": -7.5, "ε2": 9.8}, "dip_in_reflectance": {"wavelength_nm": 440, "reflectance_percent": 47}, "interband_ε2": {"0.5 eV": 84, "0.75 eV": 48, "1 eV": 23, "1.25 eV": 15, "1.5 eV": 13, "2 eV": 9.5, "3 eV": 12, "5 eV": 4.8}, "plasmonic_quality_−ε1/ε2_at_633_nm": 0.77, "colour_CIELAB": {"L*": 78, "a*": 5, "b*": 6, "C*": 8}, "sunlight_absorbed_by_an_opaque_piece_percent": 31, "daylight_through_a_10_nm_film_percent": 39, "width_of_hyperbolic_range_eV": 0.0, "absorption_of_a_small_sphere_in_water_um2_per_um3": {"400 to 700 nm": 23, "700 to 1350 nm": 4.4}, "mean_interband_ε2_from_800_to_2500_nm": 33}, "structure": {"cell": {"a": 4.203, "c": 11.468}, "sites": [["Ca", "2g", 0, 0.5, 0.2471], ["Ag", "1a", 0, 0, 0], ["Ag", "2g", 0, 0.5, 0.6405], ["Ga", "1c", 0.5, 0.5, 0.5], ["Ga", "1d", 0, 0, 0.5], ["Ga", "2g", 0, 0.5, 0.8622], ["Al", "1b", 0.5, 0.5, 0]], "relaxed_in": "r²SCAN", "starting_structure": "a calculated one from the Alexandria database"}, "ground_state": {"method": "r²SCAN", "program": "dft", "energy_above_hull_meV_per_atom": 61, "magnetic_order": "none"}, "notes_on_the_results": {"notes": ["The free electrons' plasma energy is 5.95 eV (6.3 across c and 5.1 along c). The plasmon is given for light polarised across c, where the crystal conducts best. With the transitions between bands, the lowest plasmon lies at 12.43 eV, where that polarisation's ε₁ rises through zero and ε₂, with the free electrons' part, is 0.65.", "Up to 8 eV, the mean ε₂ of the transitions between bands has a local peak of 12 at 3.0 eV. For light polarised across c, the ε₂ of the transitions between bands is already over 1 at 0.3 eV, the lowest energy that is looked at, so no onset is given. A clear window, in which it stays under 1 just above the plasmon, is looked for only where the plasmon lies under 5 eV.", "At 633 nm, depending on the polarisation, it reflects 64% across c and 58% along c, a contrast of 6 points.", "The absorption of a small sphere of it in water has no strong, clear peak between 0.5 and 5 eV, but rises to 112 μm² per μm³ by 5 eV. The sphere's plasmon needs ε₁ near −3.5 and a small ε₂.", "From 2.34 eV to 3.00 eV, ε₁ is negative for one polarisation and positive for another. But to count as hyperbolic it has to be larger in size than ε₂ in both, and no such range is 0.05 eV wide. Within that stretch it comes nearest at 2.68 eV, where ε is −3.7 + 10i across c and 1.3 + 11i along c."]}, "run_times": {"this_property": ["r²SCAN single point with independent-particle optics (10 atoms, 300 k-points, 75-point k-mesh for the optics, 138 bands, k·p interpolation between the k-points): 75 s on 4 vCPUs (AMD EPYC)."]}}